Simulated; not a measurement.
{"formula": "Ac4O2Se3F2", "space_group": "P-3m1", "property": "electric field gradients and quadrupole couplings", "method": {"name": "r²SCAN", "program": "dft", "known_error": "In our tests on 74 crystals, 83 quadrupole couplings of various elements lay typically 10% from the measured ones, and within 25% four times in five, though small ones can be far off."}, "notes": ["The gradients are for atoms at rest. Vzz is the tensor's principal value of largest size. A coupling is the size of eQVzz/h, for the isotope's tabulated quadrupole moment Q (Stone, IAEA, INDC(NDS)-0833, 2021). A site's number counts its element's sites in the structure's order.", "We haven't compared a gradient at Ac1 and Ac2 with measurement, so the known error doesn't cover it.", "The values leave out spin–orbit coupling.", "The remaining notes are on the crystal's structure and ground state.", "The gap in r²SCAN is typically 20 to 30% too narrow, by our tests.", "With spin–orbit coupling a gap in r²SCAN is usually too narrow, so it needn't be nearer the real one than the gap without."], "values": {"sites": {"Ac1": {"Vzz_1e21_V_per_m2": 29.9, "asymmetry": 0.0}, "Ac2": {"Vzz_1e21_V_per_m2": -5.85, "asymmetry": 0.0}, "O": {"Vzz_1e21_V_per_m2": -1.83, "asymmetry": 0.0, "Vzz_axis": "along c (towards a neighbouring Ac)", "isotope": "17O", "quadrupole_coupling_size_MHz": 1.14, "highest_NQR_line_MHz": 0.341}, "Se1": {"Vzz_1e21_V_per_m2": 3.5, "asymmetry": 0.0}, "Se2": {"Vzz_1e21_V_per_m2": 3.62, "asymmetry": 0.0}, "F": {"Vzz_1e21_V_per_m2": -4.01, "asymmetry": 0.0}}}, "structure": {"cell": {"a": 4.325, "c": 15.806}, "sites": [["Ac", "2d", "1/3", "2/3", 0.1344], ["Ac", "2d", "1/3", "2/3", 0.5985], ["O", "2d", "1/3", "2/3", 0.443], ["Se", "1a", 0, 0, 0], ["Se", "2c", 0, 0, 0.269], ["F", "2d", "1/3", "2/3", 0.8654]], "relaxed_in": "r²SCAN", "starting_structure": "a calculated one from the Alexandria database"}, "ground_state": {"method": "r²SCAN", "program": "dft", "energy_above_hull_meV_per_atom": 8, "magnetic_order": "none"}, "notes_on_the_results": {"notes": ["By Löwdin's projections, O's p orbital along the axis of Vzz holds 1.64 electrons, and the two across it 1.61 each on average. These counts move charge from anions to cations, so they compare only between sites with like neighbours, and to about 0.03 electron. In our tests an imbalance of under 0.2 electron followed the gradient poorly."]}, "run_times": {"this_property": ["r²SCAN single point with electric field gradients (11 atoms, 225 k-points): 41 s on 4 vCPUs (Intel Xeon).", "r²SCAN single point (11 atoms, 225 k-points): 65 s on 4 vCPUs (Intel Xeon).", "Together these used 7.1 vCPU-minutes."]}}